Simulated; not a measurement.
{"formula": "CeOCl", "space_group": "P4/nmm", "property": "dielectric response", "method": {"name": "r²SCAN+U (U = 1 eV on Ce) finite displacements for the vibrations and the Born charges, by forces and Berry phases, and HSE06 perturbation theory for the electronic permittivity, at 0 K, in its magnetic order and averaged over that order's domains", "program": "dft", "known_error": "In our tests of this method on magnetic insulators in which HSE06 gave a value, most of them with a U, the electronic permittivity was typically 5% from the measured one (12 crystals, whose mean errors reached 10%), and the static one typically 7% (15, many measured at room temperature, whose mean errors reached 21%)."}, "notes": ["Perturbation theory here doesn't take r²SCAN with spin, so the electronic permittivity is HSE06's, on the same structure.", "The indices and the reflectance, at normal incidence, hold well below the gap and above the vibrations, and the polarisability is by Clausius and Mossotti's relation. A single permittivity is a mean over directions, and the single index and the reflectance follow from the mean electronic permittivity. The principal indices are listed lowest first, and the birefringence is their spread.", "Tensors have x along a and y in the plane of a and b, and a Born tensor is that of the atom at its site's listed position, with a row for each direction of the field.", "The listed frequencies are harmonic, at Γ and transverse, with each degenerate set given once. Stability away from Γ wasn't calculated.", "The remaining notes are on the crystal's structure and ground state.", "In our tests on UO₂, CeO₂ and CeF₃, the gap in r²SCAN+U was about 1 to 3 eV too narrow (against the measured gaps in Chen and Kaltsoyannis, J. Phys. Chem. C 126, 11426, 2022; Lukens et al., Chemical Science, 2023; and Itoh et al., Journal of Luminescence, 2009).", "r²SCAN+U can choose the wrong magnetic order, or give one to a crystal that really has none."], "caution": "Some of these results are doubtful; see the notes after them.", "values": {"static_permittivity": 15.6, "electronic_permittivity": 3.98, "ionic_permittivity": 11.6, "refractive_index": 1.99, "principal_refractive_indices": [1.955, 2.014, 2.014], "birefringence": 0.059, "reflectance_below_the_gap": 0.11, "electronic_polarisability_Å3_per_formula_unit": 6.82, "static_permittivity_tensor": [[18.0, 0, 0], [0, 18.0, 0], [0, 0, 10.7]], "electronic_permittivity_tensor": [[4.06, 0, 0], [0, 4.06, 0], [0, 0, 3.82]], "born_charges_e": [{"site": "Ce", "mean": 4.11, "tensor": [[4.37, 0, 0], [0, 4.37, 0], [0, 0, 3.6]]}, {"site": "O", "mean": -2.73, "tensor": [[-3.01, 0, 0], [0, -3.01, 0], [0, 0, -2.16]]}, {"site": "Cl", "mean": -1.39, "tensor": [[-1.36, 0, 0], [0, -1.36, 0], [0, 0, -1.44]]}], "infrared_active_frequencies_cm-1": [114, 151, 294, 468], "permittivity_that_each_adds": [5.1, 1.92, 4.22, 0.38], "other_optical_frequencies_cm-1": [115, 173, 179, 213, 325, 429], "highest_polar_longitudinal_frequency_cm-1": 541}, "structure": {"origin_choice": 2, "cell": {"a": 4.078, "c": 6.897}, "sites": [["Ce", "2c", 0.25, 0.25, 0.1738], ["O", "2a", 0.75, 0.25, 0], ["Cl", "2c", 0.25, 0.25, 0.6318]], "relaxed_in": "r²SCAN+U (U = 1 eV on Ce)", "starting_structure": "a measured one from the Crystallography Open Database"}, "ground_state": {"method": "r²SCAN+U", "program": "dft", "energy_above_hull_meV_per_atom": 0, "magnetic_order": "ferromagnetic", "kind_of_order_is_decided_in_this_method": false}, "notes_on_the_results": {"notes": ["Of the 11.6 that the ions add to the mean permittivity, 5.10 comes from the vibration at 114 cm⁻¹ (kinetic energy 81% Cl and 19% Ce), 4.22 from that at 294 cm⁻¹ (92% O) and 1.92 from that at 151 cm⁻¹ (78% Cl and 22% Ce). The polar vibrations' mean frequency, weighted by what each adds and taken over inverse squares, is 149 cm⁻¹.", "The lowest optical vibration's kinetic energy is 81% Cl and 19% Ce, and the highest one's 91% O.", "Where the gap without exact exchange is narrow or closed, as it is here, HSE06's electronic permittivity can be far off.", "The structure's symmetry forbids piezoelectricity.", "For comparison, the crystal was relaxed again and calculated wholly in PBEsol, with a U of 4 eV on Ce. Its volume there is 2.8% smaller. Its gap on the k-mesh is then 2.40 eV. That gives a mean electronic permittivity of 4.53 and a static one of 15.5, with the lowest vibration at 112 cm⁻¹. That relaxation, and any run in PBEsol with phonons or Berry phases, count in this record's times, but not in its values.", "The remaining notes are on the crystal's structure and ground state.", "The magnetic order is undecided, since the lowest states are too close to rank with confidence.", "The gap depends on the order: in r²SCAN+U and on the same k-points, another state, with opposed spins and no net moment, has a gap that is 0.09 eV wider.", "An order of the f orbitals strains the crystal by up to 0.3% and shifts atoms by up to 0.01 Å, which is averaged out in the structure that is given."]}, "run_times": {"this_property": ["r²SCAN+U finite-difference Γ-point phonons with their ground state (6 atoms, 192 k-points, spin-polarised): 2.4 min on 16 vCPUs (AMD EPYC).", "r²SCAN+U single point with Berry-phase polarisation, 7 runs (6 atoms, 486 k-points, spin-polarised): 60 to 88 s each on 4 vCPUs (AMD EPYC), summing to 9.6 min.", "r²SCAN+U single point with Berry-phase polarisation, 3 runs (6 atoms, 486 k-points, spin-polarised): 85 to 94 s each on 16 vCPUs (AMD EPYC), summing to 4.4 min.", "HSE06 single point (6 atoms, 64 k-points, spin-polarised): 52 s on 16 vCPUs (AMD EPYC).", "HSE06 DFPT permittivity and Born charges with their ground state (6 atoms, 64 k-points, spin-polarised): 1.7 h on 32 vCPUs (AMD EPYC).", "PBEsol+U single point, 4 runs (6 atoms, spin-polarised): from 7 s (48 k-points, light settings) to 15 s (72 k-points) on 4 vCPUs (AMD EPYC), summing to 44 s.", "PBEsol+U search for the lowest filling of the orbitals, 2 runs (6 atoms, 24 k-points, spin-polarised, light settings): 6 to 35 s each on 4 vCPUs (AMD EPYC).", "PBEsol+U relaxation (6 atoms, 72 k-points, spin-polarised, 8 steps): 51 s on 4 vCPUs (AMD EPYC).", "PBEsol+U relaxation (6 atoms, 336 k-points, spin-polarised, 2 steps): 18 s on 16 vCPUs (AMD EPYC).", "PBEsol+U single point with band energies, 2 runs (6 atoms, 336 k-points, spin-polarised): 27 s (bands at 16 k-points) and 37 s (bands at 116 k-points) on 4 vCPUs (AMD EPYC).", "PBEsol+U DFPT Γ-point phonons, permittivity and Born charges with their ground state (6 atoms, 144 k-points, spin-polarised): 1.8 min on 16 vCPUs (AMD EPYC).", "Together these used 57 vCPU-hours."]}}